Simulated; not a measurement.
{"formula": "AgAl3As2Te2", "space_group": "P-4m2", "property": "quasiparticle band gap", "method": {"name": "G₀W₀ from r²SCAN with the DFT code's correction for the incomplete basis, without phonons or spin–orbit coupling, but for the values that name the coupling", "program": "The DFT code, with the basis correction from", "known_error": "In our tests on 29 compounds of Ag, G₀W₀ from r²SCAN with the basis correction and the self-energy's diagonal alone missed 16 measured band gaps by 0.2 eV on average (by 7% in the median) and by 0.4 at worst, and was too wide in 4 and too narrow in 12. It lay from 0.27 eV below to 0.70 eV above the 13 measured optical gaps, which excitons can lower, and differed from them by 9% in the median. Spin–orbit coupling was included in those tests."}, "notes": ["For the gap with spin–orbit coupling, each band edge is moved as the coupling moves it in r²SCAN."], "structure": {"cell": {"a": 4.123, "c": 12.369}, "sites": [["Ag", "1a", 0, 0, 0], ["Al", "1d", 0, 0, 0.5], ["Al", "2f", 0.5, 0.5, 0.2775], ["As", "2g", 0, 0.5, 0.3886], ["Te", "2g", 0, 0.5, 0.8522]], "relaxed_in": "r²SCAN+rVV10", "starting_structure": "a calculated one, made by putting other elements into a structure from the Materials Project or the Crystallography Open Database and relaxing it with the learned potential PET-OMat"}, "values": {"band_gap_eV": 1.96, "gap_type": "indirect", "valence_top_at": "X", "conduction_bottom_at": "Z", "least_direct_gap_eV": 2.04, "least_direct_gap_at": "Γ", "numerical_error_eV": 0.25, "quasiparticle_weight_at_valence_top": 0.78, "quasiparticle_weight_at_conduction_bottom": 0.8, "gap_between_the_same_states_in_r²SCAN_eV": 1.17, "gap_between_the_same_states_with_bare_exchange_eV": 6.8, "band_gap_with_spin_orbit_eV": 1.9, "gap_type_with_spin_orbit": "indirect, but nearly direct", "valence_top_with_spin_orbit_at": "Γ", "least_direct_gap_with_spin_orbit_eV": 1.92}, "ground_state": {"method": "r²SCAN+rVV10", "program": "dft", "energy_above_hull_meV_per_atom": 32, "band_gap_eV": 1.12, "band_gap_with_spin_orbit_eV": 1.09, "magnetic_order": "none"}, "notes_on_the_results": {"notes": ["G₀W₀ starts from r²SCAN without rVV10, whose gap on this structure is 1.17 eV.", "On 72 k-points, with the screening and the empty bands cut off at 100 eV, G₀W₀'s gap is an unconverged 1.61 eV between the final edge states. Extrapolating the mesh, from 36 and 72 points, changes that by +0.01 eV. The DFT code's own correction for the incomplete basis, taken from two further runs on that finer mesh, one without it and one with it and with the program's own choice of bands and screening cutoff, changes it by +0.34 eV. The numerical error is about ±0.25 eV, mostly from the basis. The basis's share of that error isn't measured for this crystal, but is taken as 40% of the correction, and at least 0.25 eV.", "The compact d levels of Ag converge very slowly with the basis in GW, so where they form a band edge, the gap rests on the DFT code's correction for that basis, and may be off by a few tenths of an eV.", "As is usual, this G₀W₀ takes only the self-energy's diagonal, and linearises the quasiparticle equation. The weights Z are from the runs without the basis correction.", "The DFT code gives the quasiparticle levels and their correction for the basis, and our own scripts extrapolate them in k-points and interpolate them onto a denser mesh of k-points."]}, "run_times": {"this_property": ["G₀W₀@r²SCAN quasiparticle energies with their ground state (8 atoms, 36 k-points, 522 bands, 100 eV screening cutoff): 59 s on 4 vCPUs (AMD EPYC).", "G₀W₀@r²SCAN quasiparticle energies with their ground state (8 atoms, 72 k-points, 522 bands, 100 eV screening cutoff): 57 s on 16 vCPUs (AMD EPYC).", "r²SCAN+rVV10 single point with band energies (8 atoms, 50 k-points, bands at 14 k-points): 12 s on 4 vCPUs (Intel Xeon Platinum 8259CL).", "G₀W₀@r²SCAN quasiparticle energies without the basis correction, with their ground state (8 atoms, 72 k-points, 522 bands, 100 eV screening cutoff): 2.0 min on 4 vCPUs (Intel Xeon).", "G₀W₀@r²SCAN quasiparticle energies with the basis correction, with their ground state (8 atoms, 72 k-points, 315 bands, 100 eV screening cutoff): 84 s on 4 vCPUs (Intel Xeon).", "r²SCAN single point, 2 runs (8 atoms): 10 s (50 k-points) and 10 s (243 k-points) on 4 vCPUs.", "r²SCAN single point with band energies, 2 runs (8 atoms, 50 k-points): 9 s (bands at 10 k-points) and 12 s (bands at 42 k-points) on 4 vCPUs (AMD EPYC).", "r²SCAN+SOC single point with band energies (8 atoms, 50 k-points, with a search for the band edges over many further k-points): 28 s on 4 vCPUs (Intel Xeon 6975P-C).", "Together these used 38 vCPU-minutes."]}}